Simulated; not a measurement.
{"material": "amorphous Ti₀.₉Zr₀.₁O₂ on monolayer MoS₂", "family": "amorphous insulators on monolayer channels", "design": {"channel": "MoS2", "host": "Ti", "guest": "Zr", "share": 0.1, "nitrogen": 0}, "what": "one cell of amorphous Ti₀.₉Zr₀.₁O₂", "formula": "Ti31Zr3O68", "method": "Quenched from the melt with the learned potential PET-MAD, which also gave the vibrations, and relaxed with its cell in r²SCAN (our DFT code). The gap with vibrations is from one snapshot, so its difference from the gap at rest is noisy. A gap is at Γ. It passes over one filled level for every 20 anions, and up to as many empty ones that are spread over fewer than ten atoms. The number of empty levels that are passed over is 0 in r²SCAN, 0 in HSE06, and in dielectric-dependent PBE0 0 at rest and 1 in the snapshot. So those four gaps may not all end on the same level. With no empty level passed over in each, and the same filled ones, the gaps would be 3.16, 4.35, 4.75 and 4.37 eV. Our DFT code is version 0.2.0, and VASP is version 6.6.1, in our patched build r10. PET-MAD gives forces in two ways, as the gradient of its energy and by a quicker direct prediction, which needn't agree with it. This cell was quenched with the gradient, and the glasses in the method's own check against measurements with the direct forces. The optical permittivity is from r²SCAN in VASP.", "check_against_measurements": {"summary": "This method failed its check, against 20 barriers for holes by photoemission on MoS₂ and WS₂ of one or more layers. A change of insulator was 1.31 eV off (root mean square), where 0.5 was allowed and predicting no change gives 1.28. The values were 1.0 eV off, and the worst, one each of TiO₂ and ZnO, 2.5 eV. Three changes of channel on silica were 0.95 eV off, against 0.57. Six conduction edges by internal photoemission were from 0.4 eV too low to 1.4 eV too high. These figures are from before hydrogen was tethered to the anions in the melt. The channel's gap, which the barrier for electrons subtracts, is unchecked, as are the density, the permittivity and the bonds.", "properties": {}}, "caveats": ["By our own rule, a cell is partly crystallised if its cations' strongest Bragg peak is over half a perfect crystal's. Glassy ones have 0.15 to 0.4 of it, and some lie between.", "The hybrid's gaps of these glasses can miss those of real films by about 2 eV either way. Silica's is 9.9 eV against a measured 8.9 (Afanas'ev and Stesmans, 2000)."], "quench_ps": 14.4, "partly_crystallised": false, "density_g_cm3": 3.606, "optical_permittivity_zz": 4.727, "gap_ev": {"r2scan": 3.163, "hse06": 4.353, "dielectric_dependent_pbe0": 4.755, "dielectric_dependent_pbe0_with_vibrations": 4.604}, "cations": {"Ti": {"anions_around": 5.581, "median_bond_angstrom": 1.936}, "Zr": {"anions_around": 6.333, "median_bond_angstrom": 2.117}}, "largest_force_left_ev_angstrom": 0.028, "structure_from_learned_potential": {"lattice_angstrom": [[10.966, 0.0, 0.0], [0.0, 10.966, 0.0], [0.0, 0.0, 10.966]], "sites_fractional": [["Ti", 0.1299, 0.9114, 0.5252], ["O", 0.1864, 0.8895, 0.8202], ["Ti", 0.7674, 0.2671, 0.1348], ["O", 0.3458, 0.6288, 0.5623], ["Ti", 0.7229, 0.0541, 0.7689], ["O", 0.0908, 0.2063, 0.7207], ["O", 0.291, 0.9151, 0.5877], ["Ti", 0.2292, 0.6111, 0.7003], ["O", 0.409, 0.5689, 0.9821], ["O", 0.2066, 0.7139, 0.1507], ["O", 0.8542, 0.6614, 0.7252], ["Ti", 0.3579, 0.407, 0.9491], ["O", 0.9089, 0.7523, 0.9449], ["O", 0.1316, 0.2685, 0.1538], ["O", 0.5782, 0.2446, 0.5997], ["Ti", 0.838, 0.4806, 0.3481], ["Ti", 0.3449, 0.9105, 0.7734], ["Ti", 0.9565, 0.668, 0.5919], ["Ti", 0.1914, 0.3449, 0.7299], ["Ti", 0.4791, 0.7057, 0.9075], ["O", 0.8269, 0.1888, 0.7421], ["O", 0.9355, 0.5246, 0.4968], ["O", 0.1639, 0.5758, 0.3969], ["O", 0.431, 0.4759, 0.2475], ["O", 0.8606, 0.7684, 0.507], ["O", 0.0732, 0.2605, 0.4702], ["O", 0.3175, 0.2854, 0.6374], ["O", 0.0351, 0.5444, 0.0215], ["O", 0.4189, 0.8686, 0.9261], ["Ti", 0.8498, 0.7951, 0.2952], ["O", 0.5143, 0.8321, 0.4909], ["Zr", 0.8378, 0.3462, 0.8594], ["Ti", 0.7654, 0.8405, 0.9882], ["Ti", 0.2168, 0.0857, 0.0998], ["O", 0.0154, 0.8188, 0.3029], ["O", 0.3083, 0.0726, 0.7843], ["O", 0.8253, 0.8423, 0.1434], ["Ti", 0.331, 0.5488, 0.4099], ["Ti", 0.9585, 0.6138, 0.8862], ["O", 0.3405, 0.7159, 0.7739], ["Ti", 0.1581, 0.858, 0.2301], ["O", 0.428, 0.0861, 0.0539], ["O", 0.5833, 0.1, 0.8438], ["Ti", 0.3429, 0.6273, 0.1509], ["O", 0.0949, 0.0316, 0.2043], ["O", 0.832, 0.2458, 0.5083], ["O", 0.8607, 0.1739, 0.2339], ["O", 0.4704, 0.9716, 0.2663], ["Ti", 0.6974, 0.8413, 0.5246], ["Ti", 0.4862, 0.7138, 0.6381], ["O", 0.254, 0.3784, 0.3685], ["O", 0.7286, 0.9727, 0.622], ["O", 0.8228, 0.6268, 0.2873], ["O", 0.2837, 0.4869, 0.7918], ["O", 0.7177, 0.3977, 0.231], ["Ti", 0.0886, 0.4384, 0.4433], ["O", 0.6221, 0.1752, 0.14], ["O", 0.0498, 0.9897, 0.659], ["O", 0.2123, 0.3197, 0.9137], ["Ti", 0.5403, 0.2054, 0.966], ["Ti", 0.3956, 0.9388, 0.4402], ["O", 0.7222, 0.8797, 0.3684], ["O", 0.3089, 0.1673, 0.2399], ["O", 0.6539, 0.6881, 0.6091], ["O", 0.6952, 0.4481, 0.4498], ["O", 0.6222, 0.9196, 0.0546], ["O", 0.1437, 0.459, 0.6115], ["O", 0.6562, 0.7211, 0.9083], ["Ti", 0.4324, 0.2601, 0.5245], ["O", 0.3728, 0.6742, 0.3151], ["Ti", 0.146, 0.0491, 0.8069], ["Ti", 0.7036, 0.6001, 0.7749], ["O", 0.272, 0.9311, 0.1139], ["Ti", 0.4679, 0.9076, 0.0878], ["O", 0.0749, 0.6434, 0.7569], ["Ti", 0.4747, 0.1308, 0.2216], ["O", 0.4171, 0.3106, 0.0848], ["O", 0.5206, 0.2536, 0.3427], ["O", 0.9766, 0.3951, 0.3074], ["Ti", 0.5597, 0.4102, 0.3323], ["O", 0.4628, 0.4325, 0.4746], ["O", 0.7987, 0.9655, 0.882], ["Ti", 0.7147, 0.3337, 0.5756], ["O", 0.2414, 0.4659, 0.1005], ["O", 0.9135, 0.3176, 0.036], ["O", 0.5071, 0.8527, 0.7195], ["O", 0.012, 0.4039, 0.8403], ["O", 0.4106, 0.0959, 0.4766], ["O", 0.7364, 0.4301, 0.7115], ["O", 0.2384, 0.8996, 0.3718], ["Ti", 0.2899, 0.3421, 0.2068], ["O", 0.4664, 0.7367, 0.1001], ["O", 0.8014, 0.5273, 0.903], ["Ti", 0.0747, 0.3877, 0.0115], ["O", 0.4733, 0.3227, 0.8676], ["O", 0.6988, 0.2818, 0.9668], ["O", 0.0244, 0.041, 0.439], ["Zr", 0.0261, 0.1822, 0.2982], ["O", 0.0999, 0.7553, 0.5576], ["O", 0.5317, 0.5971, 0.7704], ["Zr", 0.9759, 0.1503, 0.5848], ["O", 0.1213, 0.0923, 0.9643]]}, "structure_after_r2scan": {"lattice_angstrom": [[10.737, 0.323, 0.331], [0.323, 11.038, 0.077], [0.331, 0.077, 11.076]], "sites_fractional": [["Ti", 0.1301, 0.9093, 0.5528], ["O", 0.1878, 0.9059, 0.8361], ["Ti", 0.7614, 0.2551, 0.1365], ["O", 0.3544, 0.6395, 0.5628], ["Ti", 0.7189, 0.0536, 0.7675], ["O", 0.0877, 0.2139, 0.7263], ["O", 0.2908, 0.9241, 0.5949], ["Ti", 0.2307, 0.6274, 0.716], ["O", 0.4117, 0.5688, 0.9683], ["O", 0.2228, 0.7226, 0.1657], ["O", 0.8944, 0.6308, 0.7161], ["Ti", 0.3526, 0.4169, 0.9236], ["O", 0.8942, 0.7241, 0.9499], ["O", 0.1301, 0.2739, 0.156], ["O", 0.571, 0.2571, 0.6065], ["Ti", 0.8239, 0.4899, 0.3369], ["Ti", 0.3514, 0.9161, 0.7819], ["Ti", 0.9788, 0.6561, 0.5672], ["Ti", 0.1777, 0.3606, 0.7229], ["Ti", 0.4868, 0.7053, 0.9023], ["O", 0.8216, 0.1847, 0.7417], ["O", 0.9099, 0.5205, 0.4825], ["O", 0.1265, 0.6016, 0.4338], ["O", 0.4488, 0.4286, 0.2019], ["O", 0.8841, 0.7765, 0.508], ["O", 0.0721, 0.2725, 0.4793], ["O", 0.3004, 0.2806, 0.6196], ["O", 0.0043, 0.506, 0.0407], ["O", 0.4245, 0.8684, 0.9263], ["Ti", 0.8516, 0.8049, 0.272], ["O", 0.524, 0.8223, 0.4851], ["Zr", 0.8173, 0.3423, 0.8547], ["Ti", 0.7674, 0.8408, 0.9772], ["Ti", 0.2427, 0.1075, 0.1024], ["O", 0.0131, 0.8379, 0.2863], ["O", 0.3143, 0.0796, 0.7847], ["O", 0.8322, 0.8627, 0.127], ["Ti", 0.3029, 0.5575, 0.4312], ["Ti", 0.9612, 0.585, 0.8952], ["O", 0.3501, 0.7229, 0.7736], ["Ti", 0.1685, 0.8738, 0.239], ["O", 0.4313, 0.0755, 0.0747], ["O", 0.5759, 0.0964, 0.8539], ["Ti", 0.3499, 0.6172, 0.1421], ["O", 0.1234, 0.0536, 0.2286], ["O", 0.8309, 0.2479, 0.504], ["O", 0.8594, 0.1674, 0.237], ["O", 0.4601, 0.947, 0.2711], ["Ti", 0.7128, 0.8462, 0.5253], ["Ti", 0.4953, 0.7155, 0.6347], ["O", 0.227, 0.4162, 0.3446], ["O", 0.7276, 0.9775, 0.6199], ["O", 0.8199, 0.638, 0.2767], ["O", 0.3056, 0.479, 0.7624], ["O", 0.7212, 0.3959, 0.2238], ["Ti", 0.0687, 0.4373, 0.4333], ["O", 0.6072, 0.1748, 0.1482], ["O", 0.0492, 0.9992, 0.6776], ["O", 0.1993, 0.3401, 0.8958], ["Ti", 0.5286, 0.2027, 0.9778], ["Ti", 0.3983, 0.927, 0.4408], ["O", 0.7333, 0.8905, 0.3685], ["O", 0.3271, 0.1872, 0.2561], ["O", 0.6766, 0.6958, 0.6075], ["O", 0.6753, 0.4576, 0.4394], ["O", 0.62, 0.9128, 0.0531], ["O", 0.122, 0.483, 0.621], ["O", 0.6611, 0.7314, 0.8875], ["Ti", 0.4347, 0.2531, 0.5209], ["O", 0.3839, 0.6266, 0.3111], ["Ti", 0.1493, 0.0669, 0.8203], ["Ti", 0.7205, 0.6045, 0.7644], ["O", 0.2707, 0.9373, 0.1084], ["Ti", 0.4624, 0.8985, 0.0939], ["O", 0.1147, 0.6311, 0.8358], ["Ti", 0.4808, 0.116, 0.2589], ["O", 0.3599, 0.2769, 0.0431], ["O", 0.5514, 0.2431, 0.3581], ["O", 0.9704, 0.3917, 0.3044], ["Ti", 0.553, 0.4005, 0.3214], ["O", 0.4299, 0.4185, 0.4553], ["O", 0.8066, 0.959, 0.8673], ["Ti", 0.7068, 0.3448, 0.5654], ["O", 0.2469, 0.4823, 0.0906], ["O", 0.9035, 0.2837, 0.0219], ["O", 0.5106, 0.8572, 0.7073], ["O", 0.9919, 0.4047, 0.8363], ["O", 0.429, 0.0866, 0.4544], ["O", 0.7429, 0.43, 0.6982], ["O", 0.2372, 0.8805, 0.3888], ["Ti", 0.2852, 0.356, 0.1903], ["O", 0.4748, 0.7248, 0.0915], ["O", 0.7804, 0.5196, 0.8991], ["Ti", 0.0572, 0.3561, 0.009], ["O", 0.4907, 0.3333, 0.871], ["O", 0.6887, 0.2733, 0.9752], ["O", 0.0294, 0.0469, 0.4572], ["Zr", 0.0174, 0.1845, 0.3136], ["O", 0.1131, 0.7521, 0.6127], ["O", 0.5457, 0.5992, 0.7616], ["Zr", 0.9749, 0.1578, 0.5991], ["O", 0.1381, 0.1181, 0.9773]]}, "run_times": ["r²SCAN and HSE06 on the channel in our DFT code, 2 runs (3 to 12 atoms): 8 to 30 s each on 16 vCPUs (AMD EPYC, Intel Xeon).", "melt and quench of the film with PET-MAD, 16 runs (126 atoms): 878 to 4,429 s each on 4 vCPUs (AMD EPYC, Intel Xeon).", "relaxation of the sheet on the film with PET-MAD and D3, 16 runs (162 atoms): 410 to 1,611 s each on 4 vCPUs (AMD EPYC, Intel Xeon).", "r²SCAN+rVV10 relaxation of the stack in our DFT code, 15 runs (162 atoms): 62 to 128 s each on 16 vCPUs (AMD EPYC, Intel Xeon).", "melt, quench and vibrations of the glass with PET-MAD, on its energy's gradient, 6 runs (102 atoms): 3,658 to 3,861 s each on 4 vCPUs (AMD EPYC).", "r²SCAN relaxation of the glass in our DFT code, 6 runs (102 atoms): 208 to 464 s each on 16 vCPUs (AMD EPYC, Intel Xeon).", "levels of the glass in our DFT code, once with HSE06 and twice with dielectric-dependent PBE0, 6 runs (102 atoms): 257 to 1,268 s each on 16 vCPUs (AMD EPYC, Intel Xeon).", "r²SCAN+rVV10 relaxation of the stack in our DFT code, with no result as it stopped with an error, 2 runs: 146 to 153 s each on 16 vCPUs (AMD EPYC)."]}